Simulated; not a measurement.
{"formula": "K3LuV2O8", "space_group": "P2_1/m", "property": "electric field gradients and quadrupole couplings", "method": {"name": "r²SCAN", "program": "dft", "known_error": "In our tests on 74 crystals, 83 quadrupole couplings of various elements lay typically 10% from the measured ones, and within 25% four times in five, though small ones can be far off."}, "notes": ["The gradients are for atoms at rest. Vzz is the tensor's principal value of largest size. A coupling is the size of eQVzz/h, for the isotope's tabulated quadrupole moment Q (Stone, IAEA, INDC(NDS)-0833, 2021). A site's number counts its element's sites in the structure's order.", "Spin–orbit coupling is left out, which can move the gradients at and beside Lu. In our tests it moved some heavy elements' by next to nothing, and Bi's in Bi₂Se₃ by over half.", "The remaining notes are on the crystal's structure and ground state.", "In a chromate or an alkali metal's vanadate, the gap in r²SCAN can be too wide, as four were by 15 to 23% in our tests."], "structure": {"cell": {"a": 7.714, "b": 5.879, "c": 9.778, "beta": 92.08}, "sites": [["K", "2e", 0.0017, 0.25, 0.2938], ["K", "2e", 0.199, 0.25, 0.9309], ["K", "2e", 0.7026, 0.25, 0.5761], ["Lu", "2e", 0.4776, 0.25, 0.236], ["V", "2e", 0.2646, 0.25, 0.6005], ["V", "2e", 0.716, 0.25, 0.9226], ["O", "2e", 0.0486, 0.25, 0.5862], ["O", "2e", 0.3515, 0.25, 0.4404], ["O", "2e", 0.538, 0.25, 0.0213], ["O", "2e", 0.8889, 0.25, 0.0297], ["O", "4f", 0.282, 0.5106, 0.1812], ["O", "4f", 0.3316, 0.0081, 0.6883]], "relaxed_in": "r²SCAN", "starting_structure": "a guess, made by putting other elements into another crystal's structure, and relaxing or resizing it with learned potentials"}, "values": {"sites": {"K1": {"Vzz_1e21_V_per_m2": 1.69, "asymmetry": 0.58, "isotope": "39K", "quadrupole_coupling_size_MHz": 2.46, "highest_NQR_line_MHz": 1.3}, "K2": {"Vzz_1e21_V_per_m2": -2.49, "asymmetry": 0.03, "isotope": "39K", "quadrupole_coupling_size_MHz": 3.63, "highest_NQR_line_MHz": 1.82}, "K3": {"Vzz_1e21_V_per_m2": -1.34, "asymmetry": 0.64, "isotope": "39K", "quadrupole_coupling_size_MHz": 1.96, "highest_NQR_line_MHz": 1.04}, "Lu": {"Vzz_1e21_V_per_m2": -5.75, "asymmetry": 0.49, "isotope": "175Lu", "quadrupole_coupling_size_MHz": 485, "highest_NQR_line_MHz": 101}, "V1": {"Vzz_1e21_V_per_m2": -0.95, "asymmetry": 0.55, "Vzz_axis": "along a (towards a neighbouring O)", "isotope": "51V", "quadrupole_coupling_size_MHz": 1.19, "highest_NQR_line_MHz": 0.248}, "V2": {"Vzz_1e21_V_per_m2": -1.22, "asymmetry": 0.05, "Vzz_axis": "at 41° to its shortest bond (to O)", "isotope": "51V", "quadrupole_coupling_size_MHz": 1.53, "highest_NQR_line_MHz": 0.328}, "O1": {"Vzz_1e21_V_per_m2": 0.6, "asymmetry": 0.38, "isotope": "17O", "quadrupole_coupling_size_MHz": 0.372, "highest_NQR_line_MHz": 0.109}, "O2": {"Vzz_1e21_V_per_m2": 2.04, "asymmetry": 0.73, "isotope": "17O", "quadrupole_coupling_size_MHz": 1.26, "highest_NQR_line_MHz": 0.349}, "O3": {"Vzz_1e21_V_per_m2": 1.89, "asymmetry": 0.67, "isotope": "17O", "quadrupole_coupling_size_MHz": 1.17, "highest_NQR_line_MHz": 0.328}, "O4": {"Vzz_1e21_V_per_m2": -0.97, "asymmetry": 0.5, "isotope": "17O", "quadrupole_coupling_size_MHz": 0.601, "highest_NQR_line_MHz": 0.172}, "O5": {"Vzz_1e21_V_per_m2": 2.1, "asymmetry": 0.31, "isotope": "17O", "quadrupole_coupling_size_MHz": 1.3, "highest_NQR_line_MHz": 0.384}, "O6": {"Vzz_1e21_V_per_m2": 1.95, "asymmetry": 0.78, "isotope": "17O", "quadrupole_coupling_size_MHz": 1.21, "highest_NQR_line_MHz": 0.33}}}, "ground_state": {"method": "r²SCAN", "program": "dft", "energy_above_hull_meV_per_atom": 0, "magnetic_order": "none"}, "notes_on_the_results": {"notes": ["By Löwdin's projections, V1's d orbitals hold 3.33 electrons, and dxy + dx²−y² − (dxz + dyz)/2 − dz² is −0.09, with z along the axis of Vzz; V2's d orbitals hold 3.31 electrons, and dxy + dx²−y² − (dxz + dyz)/2 − dz² is −0.03, with z along the axis of Vzz. These counts move charge from anions to cations, so they compare only between sites with like neighbours, and to about 0.03 electron. A positive imbalance makes Vzz more positive, but uneven p orbitals, which aren't counted, often outweigh it."]}, "run_times": {"this_property": ["r²SCAN single point with electric field gradients (28 atoms, 90 k-points): 20 s on 16 vCPUs (AMD EPYC).", "r²SCAN single point (28 atoms, 90 k-points): 34 s on 16 vCPUs (AMD EPYC).", "Together these used 14 vCPU-minutes."]}}